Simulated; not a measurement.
{"formula": "Cd(OH)Cl", "space_group": "P6_3mc", "property": "Seebeck coefficient against doping and temperature", "of": {"carriers": "electrons"}, "method": {"name": "Boltzmann equation at a constant relaxation time, on HSE06's bands with spin–orbit coupling, as our own script fitted them to its levels and r²SCAN's", "program": "The DFT code and BoltzTraP2 26.3.1", "known_error": "In our only tests with gaps over 1 eV in r²SCAN, on three oxides and TiCoSb, whose gaps reach 2.2 eV, it fell short of all 14 measured coefficients, typically by a third. Our checks add no k-points between the lines that a note describes, so a value can occasionally be off by several times what they show, above all where many bands cross near an edge, as in a supercell."}, "notes": ["Each mass is that of one parabolic band with as many electrons and the same conductivity or Seebeck coefficient.", "The values without an axis are for grains of all orientations side by side.", "While one sign of carrier conducts, the coefficient depends on how the relaxation time changes with energy, and not on its length. The second set of values has scattering in proportion to the density of states, which in doped crystals missed measurements by more, nearly always falling short, and sometimes had the wrong sign.", "The highest power factor is sought among the dopings of 10¹⁷ to 10²¹ per cm³ that give the coefficient the carriers' own sign, and leave the Fermi level within 0.5 eV of the gap.", "Doping only moves the Fermi level in the static crystal's bands, which is crude at 10²¹ per cm³. Phonon drag and polarons are left out, and whether the crystal can be so doped or so heated isn't calculated.", "The remaining notes are on the crystal's structure and ground state.", "The gap in r²SCAN+rVV10 is typically 20 to 30% too narrow, by our tests."], "caution": "Some of these results are doubtful; see the notes after them.", "structure": {"cell": {"a": 3.674, "c": 10.079}, "sites": [["Cd", "2b", "1/3", "2/3", 0], ["O", "2a", 0, 0, 0.0773], ["H", "2a", 0, 0, 0.1735], ["Cl", "2b", "1/3", "2/3", 0.3311]], "relaxed_in": "r²SCAN+rVV10", "starting_structure": "a measured one from the Crystallography Open Database"}, "values": {"net_doping_per_cm3": [1e+18, 1e+19, 1e+20, 1e+21], "seebeck_coefficient_microvolt_per_K": {"300 K": [-350, -166, -46, null], "600 K": [-440, -247, -89, null], "900 K": [-493, -298, -125, null]}, "seebeck_coefficient_with_scattering_by_density_of_states_microvolt_per_K": {"300 K": [-306, -128, -28, null], "600 K": [-393, -203, -58, null], "900 K": [-445, -250, -86, null]}, "seebeck_coefficient_by_axis_microvolt_per_K": {"a": {"300 K": [-350, -166, -46, null], "600 K": [-440, -247, -89, null], "900 K": [-493, -298, -124, null]}, "c": {"300 K": [-350, -166, -46, null], "600 K": [-440, -247, -89, null], "900 K": [-494, -299, -125, null]}}, "conductivity_over_relaxation_time_1e18_per_ohm_m_s": {"300 K": [0.085, 0.84, 7.9, null], "600 K": [0.083, 0.82, 7.8, null], "900 K": [0.08, 0.8, 7.7, null]}, "conductivity_over_relaxation_time_by_axis_1e18_per_ohm_m_s": {"a": {"300 K": [0.083, 0.83, 7.7, null], "600 K": [0.081, 0.81, 7.7, null], "900 K": [0.079, 0.79, 7.5, null]}, "c": {"300 K": [0.087, 0.87, 8.2, null], "600 K": [0.085, 0.85, 8.1, null], "900 K": [0.083, 0.83, 8.0, null]}}, "fermi_level_above_the_conduction_band_bottom_eV": {"300 K": [-0.04, 0.04, 0.23, null], "600 K": [-0.13, 0.0, 0.22, null], "900 K": [-0.25, -0.06, 0.2, null]}, "conductivity_mass_in_electron_masses": {"300 K": [0.33, 0.34, 0.36, null], "600 K": [0.34, 0.34, 0.36, null], "900 K": [0.35, 0.35, 0.37, null]}, "seebeck_mass_in_electron_masses": {"300 K": [0.33, 0.33, 0.33, null], "600 K": [0.33, 0.33, 0.34, null], "900 K": [0.33, 0.33, 0.34, null]}, "highest_power_factor_over_relaxation_time_1e10_W_per_m_K2_s": {"300 K": 2.4, "600 K": 6.6, "900 K": 12}, "doping_at_that_power_factor_per_cm3": {"300 K": 2e+19, "600 K": 5e+19, "900 K": 9e+19}, "seebeck_coefficient_at_that_power_factor_microvolt_per_K": {"300 K": -134, "600 K": -133, "900 K": -134}, "gap_of_these_bands_eV": 4.04}, "ground_state": {"method": "r²SCAN+rVV10", "program": "dft", "energy_above_hull_meV_per_atom": 0, "magnetic_order": "none"}, "notes_on_the_results": {"notes": ["The bands are r²SCAN's, corrected by a fit to HSE06's own levels at 53 k-points. Near the edges the fit misses a point that is left out of it by about 4 meV, on average.", "The bands have a gap of 4.04 eV, against a gap of 3.15 eV in r²SCAN with spin–orbit coupling.", "Within 0.3 eV of their bottom, the conduction bands have minima at Γ (one valley).", "The sums count the calculated bands' states within 1.2 eV of the band edges, with BoltzTraP2's limit on the Fermi function's argument (fd._FD_XMAX) set to 60. For the second set, our script finds the mean squared velocity at each energy in bins of 0.005 meV, on up to eight randomly shifted k-meshes.", "BoltzTraP2 interpolated the bands from 261 k-points that symmetry leaves distinct, and misses further points near the edges by about 3 meV. The crystal's lattice planes lie up to 10.1 Å apart, so each k-point near a band edge was put on a line of 16 across the zone, at right angles to those planes. As a check, the sums were repeated with lines of half as many, and with a Fourier series that is smoother from one line to the next, each time with other random shifts. That changes the given tables of Seebeck coefficients and conductivities by 3% or less, with a coefficient's size taken as at least 86 μV/K and at most 500.", "A null Seebeck coefficient at one doping is where the Fermi level would lie over 0.5 eV beyond the gap, which wasn't calculated."]}, "run_times": {"this_property": ["r²SCAN single point, 2 runs (8 atoms): 6 s (108 k-points) and 10 s (400 k-points) on 4 vCPUs (AMD EPYC).", "r²SCAN single point with band energies, 2 runs (8 atoms, 108 k-points): 5 s (bands at 3 k-points) and 9 s (bands at 63 k-points) on 4 vCPUs (AMD EPYC).", "r²SCAN+SOC single point with band energies, 2 runs (8 atoms, 108 k-points): 5 s (bands at 42 k-points) and 13 s (bands at 116 k-points) on 16 vCPUs (AMD EPYC).", "r²SCAN+SOC single point with band energies, 2 runs (8 atoms, 108 k-points): 18 s (bands at 10 k-points) and 19 s (bands at 6 k-points) on 4 vCPUs (Intel Xeon).", "Gaussian-process model of a hybrid's correction to the bands, 3 runs: 2 to 3 s each on 4 vCPUs (Intel Xeon), summing to 7 s.", "HSE06+SOC single point with band energies, 2 runs (8 atoms, 50 k-points, light settings): 76 s (bands at 19 k-points) and 87 s (bands at 24 k-points) on 16 vCPUs (AMD EPYC).", "r²SCAN+SOC single point with band energies (8 atoms, 108 k-points, bands at 145 k-points): 16 s on 16 vCPUs (Intel Xeon).", "BoltzTraP2, band interpolation and Boltzmann transport, 3 runs (8 atoms, 20 bands): from 44 s (153 irreducible k-points) to 47 s (261 irreducible k-points) on 4 vCPUs (Intel Xeon), summing to 2.2 min.", "BoltzTraP2, band interpolation and search for valleys (8 atoms, 20 bands, 122 irreducible k-points): 5 s on 4 vCPUs (Intel Xeon).", "Together these used 67 vCPU-minutes."]}}